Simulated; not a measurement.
{"formula": "Ba2SrNb5O15", "space_group": "P4/mbm", "property": "electric field gradients and quadrupole couplings", "method": {"name": "r²SCAN", "program": "dft", "known_error": "In our tests on 74 crystals, 83 quadrupole couplings of various elements lay typically 10% from the measured ones, and within 25% four times in five, though small ones can be far off."}, "notes": ["The gradients are for atoms at rest. Vzz is the tensor's principal value of largest size. A coupling is the size of eQVzz/h, for the isotope's tabulated quadrupole moment Q (Stone, IAEA, INDC(NDS)-0833, 2021). A site's number counts its element's sites in the structure's order."], "caution": "The crystal's structure or ground state is in some doubt; see the notes after the results.", "structure": {"cell": {"a": 12.585, "c": 3.973}, "sites": [["Ba", "4g", 0.1687, 0.6687, 0], ["Sr", "2a", 0, 0, 0], ["Nb", "2c", 0, 0.5, 0.5], ["Nb", "8j", 0.0771, 0.2113, 0.5], ["O", "2d", 0, 0.5, 0], ["O", "4h", 0.279, 0.779, 0.5], ["O", "8i", 0.0779, 0.2045, 0], ["O", "8j", 0.007, 0.6574, 0.5], ["O", "8j", 0.0658, 0.8631, 0.5]], "relaxed_in": "r²SCAN", "starting_structure": "a guess, made by putting other elements into another crystal's structure, and relaxing or resizing it with learned potentials"}, "values": {"sites": {"Ba": {"Vzz_1e21_V_per_m2": 10.2, "asymmetry": 0.49, "isotope": "137Ba", "quadrupole_coupling_size_MHz": 58.2, "highest_NQR_line_MHz": 30.2}, "Sr": {"Vzz_1e21_V_per_m2": 0.18, "asymmetry": 0.0, "isotope": "87Sr", "quadrupole_coupling_size_MHz": 1.32, "highest_NQR_line_MHz": 0.221}, "Nb1": {"Vzz_1e21_V_per_m2": 5.23, "asymmetry": 0.25, "Vzz_axis": "at right angles to c", "isotope": "93Nb", "quadrupole_coupling_size_MHz": 40.4, "highest_NQR_line_MHz": 6.71}, "Nb2": {"Vzz_1e21_V_per_m2": 4.92, "asymmetry": 0.32, "Vzz_axis": "at right angles to c (towards a neighbouring O)", "isotope": "93Nb", "quadrupole_coupling_size_MHz": 38.1, "highest_NQR_line_MHz": 6.29}, "O1": {"Vzz_1e21_V_per_m2": -1.38, "asymmetry": 0.07, "isotope": "17O", "quadrupole_coupling_size_MHz": 0.853, "highest_NQR_line_MHz": 0.256}, "O2": {"Vzz_1e21_V_per_m2": -1.68, "asymmetry": 0.48, "isotope": "17O", "quadrupole_coupling_size_MHz": 1.04, "highest_NQR_line_MHz": 0.3}, "O3": {"Vzz_1e21_V_per_m2": -1.12, "asymmetry": 0.24, "isotope": "17O", "quadrupole_coupling_size_MHz": 0.692, "highest_NQR_line_MHz": 0.205}, "O4": {"Vzz_1e21_V_per_m2": 0.95, "asymmetry": 0.59, "isotope": "17O", "quadrupole_coupling_size_MHz": 0.586, "highest_NQR_line_MHz": 0.166}, "O5": {"Vzz_1e21_V_per_m2": 1.62, "asymmetry": 0.12, "isotope": "17O", "quadrupole_coupling_size_MHz": 1.0, "highest_NQR_line_MHz": 0.3}}}, "ground_state": {"method": "r²SCAN", "program": "dft", "energy_above_hull_meV_per_atom": 0, "magnetic_order": "none"}, "notes_on_the_results": {"notes": ["By Löwdin's projections, Nb1's d orbitals hold 3.06 electrons, and dxy + dx²−y² − (dxz + dyz)/2 − dz² is +0.14, with z along the axis of Vzz; Nb2's d orbitals hold 3.07 electrons, and dxy + dx²−y² − (dxz + dyz)/2 − dz² is +0.06, with z along the axis of Vzz. These counts move charge from anions to cations, so they compare only between sites with like neighbours, and to about 0.03 electron. A positive imbalance makes Vzz more positive, but uneven p orbitals, which aren't counted, often outweigh it.", "At Ba, Sr, O1, O2, O3, O4 and O5, a coarser mesh of k-points may change the gradient by up to a quarter, or by 0.04 × 10²¹ V/m² where it is small.", "The remaining notes are on the crystal's structure and ground state.", "The crystal's relaxation began in space group P4bm with 46 atoms in the primitive cell, and ended within 0.03 Å of the higher symmetry of space group P4/mbm.", "The ground state's Fermi level lies about 0.5 eV above a gap of about 2.3 eV, with 2 electrons between them for every 46 atoms. A functional without exact exchange, or a high symmetry, can spread out a carrier that the real crystal traps."]}, "run_times": {"this_property": ["r²SCAN single point with electric field gradients, 2 runs (46 atoms): 38 s (108 k-points) and 47 s (144 k-points) on 16 vCPUs (Intel Xeon).", "r²SCAN single point (46 atoms, 144 k-points): 97 s on 16 vCPUs (Intel Xeon).", "Together these used 49 vCPU-minutes."]}}